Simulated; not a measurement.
{"step": "SiH3N(CH3)2* → N(CH3)2* + SiH3*", "covered_by": "Br*, 8 in the cell, or 6.4 a nm²", "face": "tetragonal WSi₂(112)", "about": "Part of a network of reactions for the thermal atomic layer deposition of WSi2 on itself. The slab was cut from the crystal at rev-vdW-DF2's lattice (a = 3.226, c = 7.858 Å), and is 8.4 Å thick, with its lowest 57% of atoms held and Si outermost. In rev-vdW-DF2 it had the lowest surface energy of 19 endings of 9 low-index faces that aren't polar, each in its smallest cell, at chemical potentials midway between those of the film's equilibria with its two neighbouring solids. In rev-vdW-DF2's tests of this slab with Cl, CO and an adatom, a finer k-mesh than the energies' moved an energy of adsorption by up to 0.005 eV (0.3%), a wider cell (where the site was the same) by 0.04 eV (2.4%), and more held layers by 0.09 eV (5.5%), where the percentages are of those energies' mean size. Its outer atoms shift off their symmetric places, in patterns that lie within 0.02 eV a cell of one another. The film is taken to be this form of the crystal, though it may grow in another, or be amorphous.", "method": "Plane-wave PAW DFT in our DFT code. rev-vdW-DF2 made the structures and vibrations, from starts that learned potentials proposed, and r²SCAN+rVV10, optB88-vdW and RPBE are single points on those structures. optB88-vdW is close kin to rev-vdW-DF2, so their agreement shows little. RPBE has no dispersion, so it binds large fragments too weakly, to the slab and to each other. A star marks what is adsorbed. Energies are electronic, with no zero-point energy unless they say so. PET-MAD ran with D3 dispersion. The slab is W24Si60, with its lowest 48 atoms held, in a cell of 1.24 nm² by 25 Å, with a dipole correction. Its k-mesh is 2×2 shifted for structures and 3×3 for energies, which are extrapolated from a Gaussian smearing of 0.2 eV. Each energy had a search for lower electronic states. rev-vdW-DF2's also tested for a magnet, and the other methods have spin only where it found one. In a bond or a structure the slab's atoms are marked (s) and the layer's (l), and z is from the slab's highest atom under the layer alone. Atoms count as bonded within 1.22 times the sum of their covalent radii plus 0.1 Å, and hollows of different stacking aren't told apart. Wavenumbers are with the slab held still, so by the reduced mass the stretch of a bond to one of its atoms is too low, by up to about half where that atom is much the lighter. The layer is held still too, so the stretch of a heavy atom's bond to one of its light atoms can be several times too low. The layer's copies are spectators, and whatever the equation names is added to them. Every structure has that same count, which stay whole on the slab but are arranged anew, and its energy is taken against the layer alone, as its own search arranged it, which needn't be the lowest way. What is added can squeeze the spectators into the rest of a small cell, which can cost more than on a wide face at this coverage. Only a metal atom that is added, bare or in a complex, may bond to spectators, and not if one of its ligands is their like. Any other bond to one counts as another species, and so as another step. Whether such a layer would form, or last at a process's temperature, isn't tested here. Each reactant and product is at its lowest found, in a cell of its own with the whole layer. But SiH3N(CH3)2* was sought by landing the free molecule, so a lower form may lie behind a barrier. A path may pass through such a form, and the values still count from the given one.", "the_layer_alone_in_rev-vdW-DF2": {"copies_by_their_bonds": {"Br to 1 Si": 6, "Br to 1 Si and 1 W": 2}, "it_rebuilds_the_face": "It moves atoms of the slab by up to about 0.9 Å."}, "search": "The learned potential PET-MAD began 36 scans and 80 guesses with the bonds half made, tried tops in 144 further arrangements of the spectators, and refined the lowest. DFT tried 2 of its lowest paths, and a lower one may exist. Moves between sites, of the spectators too, are taken to be faster than the step.", "known_errors": ["Against 15 barriers of small molecules on Ru, Rh, Ir and NiAl, derived from measurements (three are those of functionals that match molecular beams, one of them RPBE), the mean absolute error was 0.41 eV (46% of the mean size) in rev-vdW-DF2, 0.50 (55%) in r²SCAN+rVV10, 0.35 (39%) in optB88-vdW and 0.16 (18%) in RPBE. On average rev-vdW-DF2 put the 7 from the gas 0.56 eV (77%) too low, the 5 splittings on the surface 0.29 eV (31%) too low and the 3 recombinations 0.28 eV (22%) too high. In rev-vdW-DF2, 29 differences between them of over 0.2 eV (0.87 on average) were 58% off, and 86% had the right sign. So rev-vdW-DF2 missed our pass mark (0.2 eV and 25%, with differences under 50% off and 85% right in sign). RPBE met it. Trends between faces are barely tested. No measured case had a halogen, a precursor or a large ligand, or was on Mo or a silicide.", "That check is of clean faces. Among spectators only two values were checked, water's binding among O on Ru and CO's barrier to burning among O on Rh (with 0.44 of a layer, against the measured 0.5), and the mean absolute error was 0.18 eV (20% of the mean size) in rev-vdW-DF2, 0.33 (37%) in r²SCAN+rVV10, 0.18 (21%) in optB88-vdW and 0.27 (30%) in RPBE. These are too few for a pass.", "A lower arrangement may exist. A fragment that is no step's reactant has seldom had such a start.", "Of 161 random states and tops on covered faces, a search twice as long from another seed found one lower by over 0.1 eV for 29 (18%), by 1.12 eV at most, and only a higher one for 25. It found one for 1 of the 2 that had none.", "In 14 random cases with no spin in the narrower cells, VASP's r²SCAN+rVV10 gave the saddles' heights over their two ends within 0.008 eV of this program's on average (1.0% of their mean size), and 0.04 eV at worst."], "outcome": "The top is a saddle that was converged on DFT's forces, with a negative curvature along its mode. DFT relaxations from its two sides gave the structures before and after it. Those could stop at 0.05 eV/Å, so either may be a shelf and no true minimum.", "top_above_the_reactants_eV": {"covered": {"rev-vdW-DF2": 1.77, "r²SCAN+rVV10": 1.77, "optB88-vdW": 2.01, "RPBE": 3.17, "range": "1.40 eV, 64% of their mean size (0.24 eV without RPBE)"}, "clean": {"rev-vdW-DF2": 0.61, "r²SCAN+rVV10": 0.7, "optB88-vdW": 0.64, "RPBE": 0.63}}, "top_above_the_free_molecule_eV": {"covered": {"rev-vdW-DF2": 1.35, "r²SCAN+rVV10": 1.31, "optB88-vdW": 1.44, "RPBE": 3.56, "range": "2.25 eV, 117% of their mean size (0.13 eV without RPBE)", "signs": "agree"}, "clean": {"rev-vdW-DF2": -0.71, "r²SCAN+rVV10": -0.73, "optB88-vdW": -0.69, "RPBE": 0.39}}, "rise_of_the_top_from_the_clean_face_eV": {"rev-vdW-DF2": 2.06, "r²SCAN+rVV10": 2.03, "optB88-vdW": 2.13, "RPBE": 3.16, "range": "1.13 eV, 48% of their mean size (0.10 eV without RPBE)", "signs": "agree"}, "rates": {"about": "By transition-state theory, at kT/h over the highest in free energy of the top and the two sides, with no tunnelling, diffusion or count of equivalent paths. Where two fragments meet, a constant is per site, and is to be multiplied by both coverages. The adsorbate's atoms vibrate harmonically on a rigid slab, with imaginary modes and those under 50 cm⁻¹ raised to that, which understates the entropy of what is loosely bound. They leave out the layer's own vibrations and the entropy of its arrangements. The products apart have no energy here, so no rise to them is counted.", "°C": [200, 300, 400], "forward": {"rev-vdW-DF2_zero_point_change_to_the_top_eV": 0.04, "rev-vdW-DF2_prefactor_over_the_top_at_300_°C_per_s": "1.3e+10", "log10_rate_constant_per_s": {"rev-vdW-DF2": [-9.1, -5.8, -3.5], "r²SCAN+rVV10": [-9.1, -5.8, -3.5], "optB88-vdW": [-11.6, -7.9, -5.2], "RPBE": [-24.0, -18.1, -13.9], "range": [14.9, 12.3, 10.4], "range_without_RPBE": [2.5, 2.1, 1.7]}}, "from_the_gas": {"about": "Of an ideal gas that is trapped at every collision, and then either leaves or takes this step, on 15 sites a nm². It assumes a free way to where the path begins, which may be a ready hole in the layer, so the real chance may be orders of magnitude lower.", "collisions_per_site_and_s_at_10_Pa": [9300.0, 8500.0, 7800.0], "log10_chance_per_collision_if_the_way_in_is_free": {"rev-vdW-DF2": [-21.7, -19.0, -17.1], "r²SCAN+rVV10": [-21.3, -18.6, -16.7], "optB88-vdW": [-22.6, -19.8, -17.7], "RPBE": [-45.2, -38.4, -33.6], "range": [23.9, 19.8, 16.9], "range_without_RPBE": [1.3, 1.2, 1.0]}}}, "in_rev-vdW-DF2": {"apart": {"SiH3N(CH3)2*": "it lies clear of the slab", "SiH3*": "Si to 3 Si and 1 W; H to 1 Si"}, "along_the_path": {"before": {"eV_against_the_top_on_the_structures_mesh": -0.82, "parting_N5–Si10_Å": 1.84, "bonded": "N to 1 Si"}, "top": {"eV_against_the_top_on_the_structures_mesh": 0.0, "parting_N5–Si10_Å": 2.35, "bonded": "N to 1 Si; Si to 1 Si"}, "after": {"eV_against_the_top_on_the_structures_mesh": -0.46, "parting_N5–Si10_Å": 3.08, "bonded": "N to 1 Si; Si to 2 Si and 1 W; H to 1 Si"}}, "at_the_top": {"bonds_to_the_slab_Å": {"N5–Si(s)": [1.82], "Si10–Si(s)": [2.62]}, "own_bonds_Å": {"C1–N5": 1.48, "N5–C6": 1.47, "N5–Si10": 2.35, "Si10–H11": 1.5, "Si10–H12": 1.5, "Si10–H13": 1.48}, "bader_charge_e": -0.48, "bader_charges_e": {"C1": 0.3, "N5": -1.41, "C6": 0.28, "Si10": 2.11}, "work_function_eV": {"the_layer_alone": 5.37, "with_it": 4.9}, "wavenumbers_cm-1": "85i 121 148 169 208 216 253 266 301 304 354 389 521 596 685 789 907 960 1005 1011 1067 1103 1119 1207 1382 1412 1414 1427 1438 1455 2043 2065 2211 2910 2915 2969 2980 3027 3095", "to_the_nearest_spectators_Å": ["H4–Br(l) 2.48", "H8–Br(l) 2.94", "H9–Br(l) 3.04"], "structure_Å": "C1 0.00 0.00 2.89; H2 0.64 0.80 3.29; H3 -0.12 -0.76 3.68; H4 -0.98 0.41 2.65; N5 0.64 -0.63 1.72; C6 2.07 -0.77 2.04; H7 2.18 -1.39 2.94; H8 2.61 -1.27 1.22; H9 2.53 0.21 2.22; Si10 -0.51 -2.69 1.60; H11 0.66 -3.07 2.46; H12 -1.15 -4.01 1.28; H13 -1.54 -1.92 2.34; Si(s) 0.35 -0.35 -0.05; Si(s) 0.77 -2.60 -0.68; Br(l) -3.41 0.17 2.24; Br(l) 3.89 -3.73 2.20; Br(l) 3.89 2.94 2.19"}}, "notes": ["SiH3N(CH3)2* is bound differently on the clean face (N to 1 Si), so the two faces' values are of unlike states.", "In RPBE the reactant lies above the free molecule at this structure, so barriers and rates from that state mean little there."], "doubts": ["Some of these results are doubtful; see the notes after them."], "notes_on_the_results": {"doubts": ["SiH3N(CH3)2*, with the layer, moves an atom of the slab by about 0.97 Å, so it doesn't simply lie on the face as that was cut.", "SiH3*, with the layer, moves an atom of the slab by about 1.2 Å, so it doesn't simply lie on the face as that was cut.", "In rev-vdW-DF2 2 of 3 starts of SiH3* on the clean face didn't stay as they were. The lowest of those became SiH2* + H*, 0.44 eV below the given state, which may be short-lived.", "The top, with the layer, moves an atom of the slab by about 0.98 Å, so it doesn't simply lie on the face as that was cut."]}, "run_times": ["a search for a fragment's layers with the learned potential PET-MAD (100 atoms): 1,198 s on 16 vCPUs (AMD EPYC).", "anneals by molecular dynamics, and relaxations with a learned potential, and not DFT (92 atoms): 98 s on one shared H100.", "relaxations with a learned potential, and not DFT (92 atoms): 2 s on one shared H100.", "rev-vdW-DF2 relaxation of a slab in our DFT code, 5 runs (92 atoms): 66 to 267 s each on 16 vCPUs (AMD EPYC, Intel Xeon).", "rev-vdW-DF2 single point on a slab in our DFT code, with a search for lower electronic states, 3 runs (92 to 105 atoms): 27 to 335 s each on 16 vCPUs (AMD EPYC, Intel Xeon).", "a search for a fragment's poses with the learned potential PET-MAD (97 atoms): 691 s on 16 vCPUs (Intel Xeon).", "a search for a step's saddles with the learned potential PET-MAD, 2 runs (97 to 105 atoms): 1,802 to 2,901 s each on 16 vCPUs (AMD EPYC, Intel Xeon).", "a search for a fragment's poses among spectators with the learned potential PET-MAD (105 atoms): 550 s on 16 vCPUs (AMD EPYC).", "rev-vdW-DF2 search for a saddle and its ends in our DFT code, with the learned potential PET-MAD choosing the steps (105 atoms): 648 s on 16 vCPUs (AMD EPYC).", "r²SCAN+rVV10 single point on a slab in our DFT code, with a search for lower electronic states, 2 runs (92 to 105 atoms): 112 to 150 s each on 16 vCPUs (AMD EPYC).", "optB88-vdW single point on a slab in our DFT code, with a search for lower electronic states, 2 runs (92 to 105 atoms): 45 to 92 s each on 16 vCPUs (AMD EPYC, Intel Xeon).", "RPBE single point on a slab in our DFT code, with a search for lower electronic states, 2 runs (92 to 105 atoms): 48 to 50 s each on 16 vCPUs (AMD EPYC, Intel Xeon).", "rev-vdW-DF2 force constants of an adsorbate by finite differences in our DFT code, 3 runs (105 atoms): 310 to 390 s each on 16 vCPUs (AMD EPYC, Intel Xeon)."]}